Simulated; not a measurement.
{"formula": "Ga(IO3)3", "space_group": "P6_3", "property": "surface energy and band edges", "of": {"face": "(1 1 -2 0)", "termination": "half a plane of Ga, with O at 0.12 Å beneath it as cut"}, "method": {"name": "r²SCAN on a slab, with HSE06 for the band edges that are marked so", "program": "dft", "known_error": "In our tests on ten faces, ionisation energies were on average 0.4 eV off in HSE06 and 0.8 in r²SCAN, and up to 1.1 and 1.7 too low (MgO), and seven faces' affinities 0.3 and 0.4 eV off on average, and up to 0.9 and 1.2; the surface energy is untested."}, "notes": ["The band edges are the crystal's own, and leave out the face's states in the gap.", "The cut leaves half of one plane on each side, and a face that ends in a whole plane can have very different values.", "The cut breaks 7.1 Ga–O (1.97 to 1.98 Å) bonds per nm², for the two new faces together.", "The slab is bare and stoichiometric. A learned potential (PET-OMat) chose its cut and starting positions, from which r²SCAN relaxed it, with its middle held. A reconstruction may have been missed.", "The values leave out spin–orbit coupling.", "The remaining notes are on the crystal's structure and ground state.", "The gap in r²SCAN is typically 20 to 30% too narrow, by our tests."], "caution": "Some of these results are doubtful; see the notes after them.", "structure": {"cell": {"a": 9.128, "c": 5.308}, "sites": [["Ga", "2b", "1/3", "2/3", 0], ["I", "6c", 0.0226, 0.3364, 0.642], ["O", "6c", 0.0482, 0.2207, 0.8928], ["O", "6c", 0.127, 0.5498, 0.7894], ["O", "6c", 0.1915, 0.7128, 0.2283]], "relaxed_in": "r²SCAN", "starting_structure": "a measured one from the Crystallography Open Database", "slab": {"atoms": 130, "thickness_A": 22.8, "surface_cell": {"a": 5.31, "b": 15.81, "gamma": 90.0}}}, "values": {"surface_energy_J_per_m2": 0.66, "ionisation_energy_eV": 8.11, "electron_affinity_eV": 4.15, "ionisation_energy_hse06_eV": 8.81, "electron_affinity_hse06_eV": 3.9, "gap_at_face_eV": 3.29, "filled_surface_states_above_valence_top_eV": 0.49, "empty_surface_states_below_conduction_bottom_eV": 0.18, "tensile_surface_stress_averaged_over_directions_N_per_m": -0.2, "outer_atoms_move_out_from_slab_middle_A": {"Ga": -0.89}}, "ground_state": {"method": "r²SCAN", "program": "dft", "energy_above_hull_meV_per_atom": 0, "magnetic_order": "none"}, "notes_on_the_results": {"notes": ["Relaxing forms new Ga–O bonds of 1.92 Å in place of severed ones.", "It moves Ga atoms by up to 1.5 Å, so the values are of a face that has rearranged, and may no longer end as it was cut.", "Another cut of this face, which the learned potential puts about as low or lower, wasn't calculated to the end or failed a check."]}, "run_times": {"this_property": ["The learned potential PET-OMat, first guess at the structure, which DFT may not use (26 atoms): 10 s on 4 vCPUs (Intel Xeon).", "The learned potential PET-OMat, screening and relaxations of candidate slabs, 5 runs: from 3.1 min (at most 128 atoms, 1 face) to 11 min (at most 128 atoms, 10 faces) on 16 vCPUs, summing to 27 min.", "r²SCAN relaxation in a fixed cell (52 atoms, 8 k-points, cell with vacuum, 11 steps): 4.2 min on 4 vCPUs (Intel Xeon Platinum 8488C).", "r²SCAN relaxation in a fixed cell, 3 runs (78 atoms, cell with vacuum): from 2.1 min (4 k-points, 13 steps) to 3.4 min (8 k-points, 11 steps) on 16 vCPUs (AMD EPYC), summing to 8.9 min.", "r²SCAN single point, 2 runs (cell with vacuum): 30 s (52 atoms, 12 k-points) and 72 s (78 atoms, 8 k-points) on 16 vCPUs (AMD EPYC).", "r²SCAN single point, 3 runs (26 atoms): from 23 s (48 k-points) to 6.0 min (540 k-points) on 4 vCPUs, summing to 7.0 min.", "r²SCAN single point (78 atoms, 36 k-points, cell with vacuum): 8 s on one H100 GPU.", "r²SCAN relaxation in a fixed cell, 4 runs (cell with vacuum): from 53 s (78 atoms, 8 k-points, 6 steps) to 12 min (130 atoms, 16 k-points, 12 steps) on 16 vCPUs (AMD EPYC), summing to 18 min.", "r²SCAN single point, 14 runs: from 12 s (78 atoms, 3 k-points, cell with vacuum) to 9.6 min (130 atoms, 36 k-points, cell with vacuum) on 16 vCPUs (AMD EPYC), summing to 35 min.", "r²SCAN single point, 2 runs (26 atoms): 22 s (45 k-points) and 35 s (36 k-points) on 4 vCPUs (AMD EPYC).", "r²SCAN single point with band energies, 3 runs (cell with vacuum): from 97 s (78 atoms, 12 k-points, bands at 18 k-points) to 12 min (130 atoms, 36 k-points, bands at 14 k-points) on 16 vCPUs (AMD EPYC), summing to 18 min.", "r²SCAN single point with band energies, 2 runs (26 atoms, bands at 1 k-point): 14 s (16 k-points) and 21 s (36 k-points) on 4 vCPUs (AMD EPYC).", "HSE06 single point with band energies (26 atoms, 16 k-points, bands at 2 k-points): 48 s on 16 vCPUs (AMD EPYC).", "HSE06 single point, 3 runs (cell with vacuum): from 75 s (52 atoms, 6 k-points) to 8.9 min (78 atoms, 6 k-points) on 16 vCPUs (AMD EPYC), summing to 12 min.", "Together these used 33 vCPU-hours and 8 s of an H100.", "These runs were for 6 cuts of its faces together."]}}